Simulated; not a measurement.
{"formula": "C7H6NNaO3S2", "space_group": "P2_12_12_1", "property": "surface energy and band edges", "of": {"face": "(0 1 2)", "termination": "H, with H at 0.12 Å, H at 0.29 Å and NaHOS at 0.50 Å beneath it as cut"}, "method": {"name": "r²SCAN+rVV10 on a slab, with HSE06 for the band edges that are marked so", "program": "dft", "known_error": "In our tests on ten faces, ionisation energies were on average 0.4 eV off in HSE06 and 0.8 in r²SCAN, and up to 1.1 and 1.7 too low (MgO), and seven faces' affinities 0.3 and 0.4 eV off on average, and up to 0.9 and 1.2; the surface energy is untested."}, "notes": ["The band edges are the crystal's own, and leave out the face's states in the gap.", "Layers, chains or molecules can stay where the learned potential left them, with forces under the limit, so the outer atoms' moves are unsure.", "The cut parts a slightly buckled plane of atoms, and a face that ends in the whole plane can have very different values.", "The cut breaks 4.3 Na–O (2.32 to 2.41 Å) bonds per nm², besides 2.9 H···S (2.23 to 2.57 Å) hydrogen bonds, for the two new faces together.", "The slab is bare and stoichiometric. A learned potential (PET-OMat) chose its cut and starting positions, from which r²SCAN+rVV10 relaxed it, with its middle held. A reconstruction may have been missed.", "The remaining notes are on the crystal's structure and ground state.", "The gap in r²SCAN+rVV10 is typically 20 to 30% too narrow, by our tests."], "caution": "Some of these results are doubtful; see the notes after them.", "values": {"surface_energy_J_per_m2": 0.23, "ionisation_energy_eV": 5.74, "electron_affinity_eV": 3.08, "ionisation_energy_hse06_eV": 6.25, "electron_affinity_hse06_eV": 2.75, "gap_at_face_eV": 2.22, "filled_surface_states_above_valence_top_eV": 0.26, "empty_surface_states_below_conduction_bottom_eV": 0.17, "tensile_surface_stress_averaged_over_directions_N_per_m": 0.0, "outer_atoms_move_out_from_slab_middle_A": {"H": -0.26}}, "structure": {"cell": {"a": 4.602, "b": 7.447, "c": 26.122}, "sites": [["Na", "4a", 0.0012, 0.1716, 0.2454], ["C", "4a", 0.0285, 0.3087, 0.4472], ["C", "4a", 0.1048, 0.4413, 0.9023], ["C", "4a", 0.0969, 0.8321, 0.6294], ["C", "4a", 0.0898, 0.4706, 0.4718], ["C", "4a", 0.173, 0.6022, 0.8783], ["C", "4a", 0.1487, 0.2692, 0.3996], ["C", "4a", 0.2244, 0.4034, 0.9499], ["O", "4a", 0.1739, 0.9345, 0.299], ["O", "4a", 0.1988, 0.2489, 0.6873], ["O", "4a", 0.2093, 0.5827, 0.7771], ["N", "4a", 0.1701, 0.9088, 0.6739], ["H", "4a", 0.1141, 0.7119, 0.0347], ["H", "4a", 0.0392, 0.9197, 0.3281], ["H", "4a", -0.0047, 0.4974, 0.5091], ["H", "4a", 0.1744, 0.2783, 0.9691], ["H", "4a", 0.1009, 0.1447, 0.3802], ["H", "4a", 0.1339, 0.0629, 0.8143], ["S", "4a", 0.001, 0.0995, 0.6815], ["S", "4a", 0.2117, 0.6285, 0.6107]], "relaxed_in": "r²SCAN+rVV10", "starting_structure": "a measured one from the Crystallography Open Database", "slab": {"atoms": 240, "thickness_A": 19.4, "surface_cell": {"a": 4.6, "b": 30.07, "gamma": 90.0}}}, "ground_state": {"method": "r²SCAN+rVV10", "program": "dft", "energy_above_hull_meV_per_atom": 217, "magnetic_order": "none"}, "notes_on_the_results": {"notes": ["Relaxing moves H atoms by up to 1.5 Å, so the values are of a face that has rearranged, and may no longer end as it was cut.", "Another cut of this face gives 0.21 J/m².", "The remaining notes are on the crystal's structure and ground state.", "Its volume ends 6% smaller than in the measured structure from which it began. The calculation leaves out thermal and zero-point expansion."]}, "run_times": {"this_property": ["The learned potential PET-OMat, first guess at the structure, which DFT may not use (80 atoms): 53 s on 4 vCPUs (AMD EPYC).", "The learned potential PET-OMat, screening and relaxations of candidate slabs, 6 runs: from 10 s (at most 128 atoms) to 16 min (at most 200 atoms, 1 face) on 16 vCPUs (AMD EPYC), summing to 48 min.", "r²SCAN+rVV10 relaxation in a fixed cell, 8 runs (cell with vacuum): from 44 s (80 atoms, 12 k-points, 5 steps) to 6.1 min (160 atoms, 4 k-points, 15 steps) on 16 vCPUs, summing to 20 min.", "r²SCAN+rVV10 single point, 15 runs: from 12 s (80 atoms, 20 k-points) to 2.1 min (160 atoms, 5 k-points, cell with vacuum) on 16 vCPUs, summing to 15 min.", "r²SCAN+rVV10 single point with band energies, 5 runs: from 22 s (80 atoms, 15 k-points, bands at 1 k-point) to 8.0 min (240 atoms, 5 k-points, bands at 13 k-points, cell with vacuum) on 16 vCPUs (Intel Xeon), summing to 25 min.", "HSE06 single point with band energies (80 atoms, 15 k-points, bands at 4 k-points): 53 s on 32 vCPUs (AMD EPYC).", "HSE06 single point, 4 runs (cell with vacuum): from 91 s (80 atoms, 6 k-points) to 4.2 min (160 atoms, 3 k-points) on 16 vCPUs, summing to 12 min.", "Together these used 32 vCPU-hours.", "These runs were for 4 cuts of its faces together."]}}